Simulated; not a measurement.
{"conductor": "MoP (WC type)", "space_group": "P-6m2 (187)", "shape": "a free-standing (11-20) film", "atoms_in_the_bare_cut's_repeat": "Mo4P4", "cover_on_the_upper_face": "O", "nominal_thickness_nm_at_r²SCAN's_lattice": 0.65, "series": ["The (11-20) films of MoP (WC type), with O on the upper face", "Covers on the 0.65 nm (11-20) film of MoP (WC type)"], "about": "The ballistic conductance counts the channels that are open along the current, with the atoms at rest. It's the most that this perfect periodic structure could pass, with ideal contacts, and isn't a resistivity: a real line conducts far less once it's longer than a mean free path, and roughness can scatter its surface's states most.", "method": "Plane-wave PAW DFT in VASP, in r²SCAN, PBEsol, RPBE and PBEsol+SOC, at 450 eV, with the datasets O, P and Mo_pv, about 13 Å of vacuum and no dipole correction. The structure is r²SCAN's, and in PBEsol and RPBE it's scaled evenly to that method's own bulk volume, without being relaxed again. PBEsol+SOC adds spin–orbit coupling to PBEsol's converged potential, without further self-consistency. The self-consistent run, which gives the work function, has a Gaussian smearing of 0.06 eV, and k-points that span 60 Å or more. In its fixed potential we took the bands and their slopes at 1055 k-points in r²SCAN, on a mesh that is 3 times as fine near the Fermi level. Our own script then continued each level linearly across its cell of that mesh, found the chemical potential at 300 K, and averaged the number of open channels over the electrons' energies. The bulk's values are calculated likewise, along the same direction. The nominal thickness is that of a layer that holds the conductor's atoms at the bulk's mean volume for an atom. The adsorption energy is over the bare film and half of a molecule of O2, at 0 K and with no zero-point energy, so a negative one binds. 1 fΩ m² is 10⁻¹⁵ Ω m², and one quantum is 77.5 µS.", "structure_found_by": "It's a flat cut through the crystal. It keeps r²SCAN's bulk lattice along its plane, in the shortest repeat. PBEsol relaxed all its atoms, both as cut and from a shaken start with no symmetry. The shaken one ended no lower, to within 5 meV, so r²SCAN then relaxed the other. Longer repeats and other packings weren't searched, so it needn't be the lowest form, and a real film might reconstruct or break up. One O atom in each repeat was then set on the upper face at 6 places in turn, and the whole film was shaken and relaxed in PBEsol. Those ended up to 1.17 eV apart, and r²SCAN relaxed the lowest, in any symmetry that it nearly had and that cost it no energy. Other coverages, other orders and starts beneath the face weren't tried. The cover has one atom in each repeat of the bare film, or 5.6 per nm². It's perfectly ordered, so it changes the bands but scatters nothing. Its atoms lie 3.2 Å apart, in rows that are 5.6 Å apart and run at 0° to [0001] and 90° to [1-100]. r²SCAN's relaxation has 0.1 eV of smearing, and k-points that span 40 Å or more. With those it also tried a start with parallel moments and one with mixed signs, and larger moments where a start didn't settle. The cell is 0.013 eV lower with moments, so it was relaxed again with them, and the other methods start from those. Each method's final run also started from larger moments, whose state is taken, with no further relaxation, if it's over 3 meV lower. Another magnetic order may be lower still.", "tests": "Our sums gave free electrons' exact conductance within 1% in one, two and three dimensions, but they can miscount at a node or a small gap, usually upwards, unless the mesh there is very fine. Several metals' bulk conductances are within about 1% of those that a second code, our DFT code, gave by another method, and CoSi's and CuAl2's within 3%. A finer mesh moved most tested bulks' by at most about 1%. In seven films, of Cu, Ru, Mo, NiAl, MoP, CoSi and NbAs, a cutoff of 600 eV, 5 Å more vacuum, denser k-points or a finer mesh for the bands moved r²SCAN's conductance by at most 1.1%, its excess energy by 0.4% and its work function by 0.03 eV (0.7%). ", "lab_check": "The conductance hasn't been checked against measurements. The work functions missed our check, on 24 clean faces of ten elements, in films of 1.5 nm or more, against Derry, Kern and Worth's recommended values (as arXiv:1902.07811 quotes them). On average r²SCAN's were 0.28 eV (5.9%) off, PBEsol's 0.20 eV (4.2%) and RPBE's 0.41 eV (8.7%), mostly too low, where our mark was 5%. Their changes between faces were 38 to 43% off, against a mark of 35%, though about 89% had the right sign.", "doubts": ["Some of these results are doubtful; see the notes after them."], "results": {"r²SCAN": {"ballistic_conductance_along": {"[0001]": {"in_quanta_of_2e2_over_h_per_nm_of_width": 3.41, "per_area_of_the_cross_section_per_fOhm_m2": 0.409, "the_bulk's_per_fOhm_m2": 0.734, "over_the_bulk's": 0.557, "over_the_bare_film's": 0.731, "quanta_with_the_chemical_potential_shifted_by_eV": {"-0.2": 4.28, "-0.1": 3.46, "+0.1": 3.99, "+0.2": 5.05}, "percent_in_the_up_spin": 36, "conductivity_over_the_bulk's_if_all_states_had_one_lifetime": 0.378}, "[1-100]": {"in_quanta_of_2e2_over_h_per_nm_of_width": 1.3, "per_area_of_the_cross_section_per_fOhm_m2": 0.156, "the_bulk's_per_fOhm_m2": 0.593, "over_the_bulk's": 0.262, "over_the_bare_film's": 0.507, "quanta_with_the_chemical_potential_shifted_by_eV": {"-0.2": 2.18, "-0.1": 1.09, "+0.1": 2.29, "+0.2": 2.89}, "percent_in_the_up_spin": 52, "conductivity_over_the_bulk's_if_all_states_had_one_lifetime": 0.0823}}, "density_of_states_at_the_chemical_potential_per_eV_and_atom_of_the_conductor": 0.304, "the_bulk's_density_of_states": 0.369, "mean_of_the_two_faces'_work_functions_eV": 5.39, "adsorption_energy_eV_per_atom": -3.37, "moments_in_the_atoms'_spheres_muB": {"least": -0.02, "most": 0.19, "sum": 0.25}, "another_state_of_the_spins": {"from": "larger starting moments", "the_cell's_energy_over_the_state_above_eV": 0.031, "moments_muB": {"least": -0.02, "most": 1.06, "sum": 1.12}}}, "PBEsol": {"lengths_scaled_by": 0.993, "ballistic_conductance_along": {"[0001]": {"in_quanta_of_2e2_over_h_per_nm_of_width": 4.14, "per_area_of_the_cross_section_per_fOhm_m2": 0.499, "the_bulk's_per_fOhm_m2": 0.758, "over_the_bulk's": 0.659, "over_the_bare_film's": 0.75, "quanta_with_the_chemical_potential_shifted_by_eV": {"-0.2": 4.64, "-0.1": 4.4, "+0.1": 4.04, "+0.2": 4.87}, "conductivity_over_the_bulk's_if_all_states_had_one_lifetime": 0.358}, "[1-100]": {"in_quanta_of_2e2_over_h_per_nm_of_width": 1.74, "per_area_of_the_cross_section_per_fOhm_m2": 0.21, "the_bulk's_per_fOhm_m2": 0.62, "over_the_bulk's": 0.339, "over_the_bare_film's": 0.54, "quanta_with_the_chemical_potential_shifted_by_eV": {"-0.2": 2.1, "-0.1": 1.47, "+0.1": 2.61, "+0.2": 3.08}, "conductivity_over_the_bulk's_if_all_states_had_one_lifetime": 0.0906}}, "density_of_states_at_the_chemical_potential_per_eV_and_atom_of_the_conductor": 0.577, "the_bulk's_density_of_states": 0.384, "mean_of_the_two_faces'_work_functions_eV": 5.32, "adsorption_energy_eV_per_atom": -3.29, "moments_in_the_atoms'_spheres_muB": "none"}, "RPBE": {"lengths_scaled_by": 1.0061, "ballistic_conductance_along": {"[0001]": {"in_quanta_of_2e2_over_h_per_nm_of_width": 3.64, "per_area_of_the_cross_section_per_fOhm_m2": 0.433, "the_bulk's_per_fOhm_m2": 0.737, "over_the_bulk's": 0.587, "over_the_bare_film's": 0.672, "quanta_with_the_chemical_potential_shifted_by_eV": {"-0.2": 4.67, "-0.1": 4.16, "+0.1": 4.25, "+0.2": 4.89}, "percent_in_the_up_spin": 40, "conductivity_over_the_bulk's_if_all_states_had_one_lifetime": 0.363}, "[1-100]": {"in_quanta_of_2e2_over_h_per_nm_of_width": 1.52, "per_area_of_the_cross_section_per_fOhm_m2": 0.18, "the_bulk's_per_fOhm_m2": 0.597, "over_the_bulk's": 0.302, "over_the_bare_film's": 0.499, "quanta_with_the_chemical_potential_shifted_by_eV": {"-0.2": 2.33, "-0.1": 1.6, "+0.1": 2.52, "+0.2": 2.93}, "percent_in_the_up_spin": 51, "conductivity_over_the_bulk's_if_all_states_had_one_lifetime": 0.0839}}, "density_of_states_at_the_chemical_potential_per_eV_and_atom_of_the_conductor": 0.476, "the_bulk's_density_of_states": 0.408, "mean_of_the_two_faces'_work_functions_eV": 5.19, "adsorption_energy_eV_per_atom": -3.08, "moments_in_the_atoms'_spheres_muB": {"least": -0.01, "most": 0.14, "sum": 0.18}}, "PBEsol+SOC": {"lengths_scaled_by": 0.993, "ballistic_conductance_along": {"[0001]": {"in_quanta_of_2e2_over_h_per_nm_of_width": 4.16, "per_area_of_the_cross_section_per_fOhm_m2": 0.501, "the_bulk's_per_fOhm_m2": 0.757, "over_the_bulk's": 0.662, "over_the_bare_film's": 0.757, "quanta_with_the_chemical_potential_shifted_by_eV": {"-0.2": 4.66, "-0.1": 4.38, "+0.1": 4.07, "+0.2": 4.83}, "conductivity_over_the_bulk's_if_all_states_had_one_lifetime": 0.36}, "[1-100]": {"in_quanta_of_2e2_over_h_per_nm_of_width": 1.72, "per_area_of_the_cross_section_per_fOhm_m2": 0.207, "the_bulk's_per_fOhm_m2": 0.619, "over_the_bulk's": 0.335, "over_the_bare_film's": 0.545, "quanta_with_the_chemical_potential_shifted_by_eV": {"-0.2": 2.13, "-0.1": 1.46, "+0.1": 2.56, "+0.2": 3.01}, "conductivity_over_the_bulk's_if_all_states_had_one_lifetime": 0.0898}}, "density_of_states_at_the_chemical_potential_per_eV_and_atom_of_the_conductor": 0.573, "the_bulk's_density_of_states": 0.385}}, "agreement_on_the_conductance_per_area": {"[0001]": {"range_across_methods_as_percent_of_their_mean": 20, "it_is": "below the bulk's in every method"}, "[1-100]": {"range_across_methods_as_percent_of_their_mean": 29, "it_is": "below the bulk's in every method"}}, "inside_the_film": {"about": "In r²SCAN. The shares of the conductance along [0001] weigh each state by its projections on the atoms' spheres, which favour d orbitals.", "layers": 4, "spacings_of_the_top_layers_in_the_bulk_and_here_A": [[1.618, 1.684], [1.618, 1.61], [1.618, 1.543]], "the_cover": {"atoms_per_nm2": 5.6, "height_over_the_conductor's_highest_atom_A": 1.34, "bonds_within_1.25_times_its_shortest_A": {"Mo": [1.68]}, "percent_of_the_conductance": 1.2}, "percent_of_the_conductance_by_layer_from_the_top": [["MoP", 14.3], ["MoP", 21.0], ["MoP", 24.5], ["MoP", 39.1]]}, "structure_in_r²SCAN": {"repeat_A": [[3.1801, 0.0, 0.0], [0.0, 5.6048, 0.0]], "currents'_directions": {"[0001]": [1.0, 0.0, 0.0], "[1-100]": [0.0, 1.0, 0.0]}, "atoms_A": [["P", 1.605, 4.716, 7.424], ["Mo", 0.015, 2.933, 7.728], ["P", 1.605, 1.888, 9.146], ["Mo", 0.015, 0.032, 9.091], ["P", 1.605, 4.726, 10.729], ["Mo", 0.015, 2.851, 10.729], ["P", 1.605, 2.056, 12.496], ["Mo", 0.015, 0.134, 12.33], ["O", 0.015, -0.593, 13.84]], "their_moments_muB": [0.05, 0.21, 0.0, 0.04, 0.0, -0.02, 0.0, -0.01, 0.0]}, "notes_on_the_results": {"doubts": ["A start with moments didn't settle or gave no result, so a lower magnetic state may be missed.", "It has moments in r²SCAN, unlike the bulk in these runs. r²SCAN tends to overestimate a metal's moments, so they may be too large or spurious.", "The methods differ by over half on the largest moment, which is part of their spread.", "In r²SCAN and RPBE the conductance changes by over half within 0.1 eV of the chemical potential, so a small error in the levels would move it much.", "In r²SCAN two starts ended in different states of the spins. "]}, "run_times": ["r²SCAN relaxation of a bulk crystal, in VASP, 2 runs (2 atoms): 23 to 80 s each on 16 vCPUs (AMD EPYC).", "r²SCAN bands of a bulk crystal, in VASP (2 atoms): 307 s on 16 vCPUs (AMD EPYC).", "PBEsol relaxation of a bulk crystal, in VASP, 2 runs (2 atoms): 12 to 25 s each on 16 vCPUs (AMD EPYC).", "PBEsol bands of a bulk crystal, in VASP (2 atoms): 85 s on 16 vCPUs (Intel Xeon).", "RPBE relaxation of a bulk crystal, in VASP, 2 runs (2 atoms): 9 to 28 s each on 16 vCPUs (AMD EPYC).", "RPBE bands of a bulk crystal, in VASP (2 atoms): 112 s on 16 vCPUs (AMD EPYC).", "PBEsol bands with spin–orbit coupling of a bulk crystal, in VASP (2 atoms): 344 s on 16 vCPUs (AMD EPYC).", "PBEsol relaxation of a film, in VASP, 9 runs (8 to 9 atoms): 51 to 643 s each on 16 vCPUs (AMD EPYC, Intel Xeon).", "r²SCAN relaxation of a film, in VASP, 3 runs (8 to 9 atoms): 494 to 870 s each on 16 vCPUs (AMD EPYC).", "r²SCAN single point of a film, in VASP, 7 runs (8 to 9 atoms): 269 to 2,718 s each on 16 vCPUs (AMD EPYC, Intel Xeon).", "r²SCAN bands of a film, in VASP, 2 runs (8 to 9 atoms): 3,081 to 7,716 s each on 16 vCPUs (Intel Xeon).", "r²SCAN single point of a bulk crystal, in VASP (2 atoms): 235 s on 16 vCPUs (AMD EPYC).", "PBEsol bands of a film, in VASP, 2 runs (8 to 9 atoms): 1,788 to 3,479 s each on 16 vCPUs (AMD EPYC, Intel Xeon).", "PBEsol single point of a bulk crystal, in VASP (2 atoms): 44 s on 16 vCPUs (Intel Xeon).", "RPBE bands of a film, in VASP, 2 runs (8 to 9 atoms): 1,386 to 3,807 s each on 16 vCPUs (AMD EPYC, Intel Xeon).", "RPBE single point of a bulk crystal, in VASP (2 atoms): 84 s on 16 vCPUs (Intel Xeon).", "PBEsol bands with spin–orbit coupling of a film, in VASP, 2 runs (8 to 9 atoms): 10,483 to 10,921 s each on 16 vCPUs (AMD EPYC, Intel Xeon).", "PBEsol relaxation of a film, in VASP, which ended unfinished, 4 runs (9 atoms): 927 to 1,667 s each on 16 vCPUs (AMD EPYC, Intel Xeon).", "r²SCAN relaxation of a molecule, in VASP, 2 runs (2 atoms): 24 to 63 s each on 16 vCPUs (AMD EPYC).", "r²SCAN single point of a molecule, in VASP (2 atoms): 34 s on 16 vCPUs (AMD EPYC).", "PBEsol single point of a film, in VASP, 2 runs (8 to 9 atoms): 112 to 222 s each on 16 vCPUs (AMD EPYC, Intel Xeon).", "PBEsol relaxation of a molecule, in VASP, 2 runs (2 atoms): 14 to 30 s each on 16 vCPUs (AMD EPYC).", "PBEsol single point of a molecule, in VASP (2 atoms): 14 s on 16 vCPUs (AMD EPYC).", "RPBE single point of a film, in VASP, 2 runs (8 to 9 atoms): 139 to 401 s each on 16 vCPUs (AMD EPYC, Intel Xeon).", "RPBE relaxation of a molecule, in VASP, 2 runs (2 atoms): 17 to 28 s each on 16 vCPUs (AMD EPYC).", "RPBE single point of a molecule, in VASP (2 atoms): 13 s on 16 vCPUs (AMD EPYC)."]}